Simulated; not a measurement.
{"formula": "CaTa4O11", "space_group": "P6_322", "property": "relaxed structure and ground state", "method": {"name": "r²SCAN", "program": "VASP 6.6.1", "in_general": "The crystal is relaxed with density functional theory in VASP, a plane-wave PAW code, using r²SCAN, a meta-GGA functional, with spin. DFT starts from a learned potential's guess (PET-MAD or PET-OMat) where that lies near the starting structure, and from the starting structure too where the guess goes far. A few collinear magnetic orders are tried wherever a moment survives, and the relaxation keeps the starting symmetry unless such an order lowers it. All this is at 0 K, for perfectly ordered crystals, without zero-point energy, spin–orbit coupling, a Hubbard U or long-range dispersion forces. VASP gives the energies, forces and stresses, and our own optimiser moves the atoms and the cell, with the stress corrected for the finite cutoff."}, "values": {"volume_Å3_per_atom": 12.87, "density_g_per_cm3": 7.58, "formation_energy_eV_per_atom": -3.224, "cohesive_energy_eV_per_atom": 7.26, "band_gap_eV": 4.09, "least_direct_gap_eV": 4.16, "magnetic_order": "none"}, "structure": {"cell": {"a": 6.22, "c": 12.291}, "sites": [["Ca", "2c", "1/3", "2/3", 0.25], ["Ta", "2d", "1/3", "2/3", 0.75], ["Ta", "6g", 0.6413, 0, 0], ["O", "4f", "1/3", "2/3", 0.0342], ["O", "6g", 0.2462, 0, 0], ["O", "12i", 0.0545, 0.4334, 0.6558]], "relaxed_in": "r²SCAN", "starting_structure": "a measured one from the Crystallography Open Database", "before_relaxation": {"space_group": "P6_322", "cell": {"a": 6.217, "c": 12.271}, "sites": [["Ca", "2c", "1/3", "2/3", 0.25], ["Ta", "2d", "1/3", "2/3", 0.75], ["Ta", "6g", 0.6411, 0, 0], ["O", "4f", "1/3", "2/3", 0.038], ["O", "6g", 0.25, 0, 0], ["O", "12i", 0.059, 0.43, 0.656]]}}, "measured": ["Measured at an unlisted temperature: a = 6.217 Å and c = 12.271 Å (Isobe et al., Acta Crystallographica B 31, 908, 1975; COD 2106525). The relaxed volume is 0.3% larger. In the measured cell, the relaxed fractional coordinates put every atom within 0.05 Å of its measured place."], "notes_on_the_results": {"notes": ["Relaxed CaTa₄O₁₁: space group P6_322, 32 atoms in the primitive cell, 12.87 Å³ per atom, 7.58 g/cm³", "Neighbours: Ca has 8 O (6 at 2.46 and 2 at 2.65 Å). Ta1 has 6 O at 1.98 Å [TaO₆ octahedron, angles 82 to 101°]. Ta2 has 7 O (6 at 1.96 to 2.04 and 1 at 2.46 Å) [TaO₇ pentagonal bipyramid]. O1 has 3 Ta at 2.04 Å and 1 Ca at 2.65 Å. O2 has 3 Ta (2 at 1.98 and 1 at 2.46 Å, the nearest two 156° apart). O3 has 2 Ta at 1.96 and 1.98 Å (137° apart) and 1 Ca at 2.46 Å. The shortest Ta–Ta distance is 3.46 Å and Ca–Ta 3.59 Å.", "Formation energy: −3.224 eV per atom, from fcc Ca (space group Fm-3m), bcc Ta (space group Im-3m) and O₂ molecules.", "Magnetism: no moments survive from a start with parallel spins.", "Band gap (r²SCAN): 4.09 eV, indirect, from A to a point near k = (0.32, 0.32, 0.2). The least direct gap is 4.16 eV, at a point near k = (0, 0, 0.25). Here k is in the reciprocal axes of the conventional cell."]}, "run_times": {"this_calculation": ["The learned potential PET-MAD, first guess at the structure, which DFT may not use (32 atoms): 18 s on 4 vCPUs (AMD EPYC).", "VASP, r²SCAN single point (32 atoms, 18 k-points, spin-polarised, light settings): 11 min on 4 vCPUs (Intel Xeon).", "VASP, r²SCAN single point (32 atoms, 75 k-points): 4.5 min on 16 vCPUs (AMD EPYC).", "The learned potential PET-OMat, finite-difference Hessian to precondition DFT's relaxation (32 atoms): 11 s on 4 vCPUs (Intel Xeon).", "VASP, r²SCAN relaxation (32 atoms, 18 k-points, 2 steps): 14 min on 16 vCPUs (AMD EPYC).", "VASP, r²SCAN single point with band energies (32 atoms, 32 k-points, bands at 74 k-points): 26 min on 16 vCPUs (Intel Xeon).", "Together these used 13 vCPU-hours."]}}